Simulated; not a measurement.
{"formula": "Cs2PtCl3F", "space_group": "Amm2", "property": "spin–orbit splittings at the band edges", "method": {"name": "r²SCAN with spin–orbit coupling", "program": "dft", "known_error": "In our tests on 11 semiconductors with no atom heavier than tellurium, r²SCAN's split-off energies were typically 5% under the measured ones (in Carrier and Wei, arXiv:cond-mat/0403409), while its gaps are usually too narrow, and its spin splittings have had only one test against measurement (Sakano et al., arXiv:1205.3005)."}, "notes": ["The bands, and so the gap, were made self-consistent with spin–orbit coupling, with no atom moved.", "Coordinates of k are in the reciprocal axes of the conventional cell.", "The remaining notes are on the crystal's structure and ground state.", "In our tests on compounds of Rh, Ir, Pd, Pt or Au with oxygen or a halogen, the gap in r²SCAN+rVV10 was typically 30 to 50% narrower than HSE06's, which may itself be too wide.", "With spin–orbit coupling a gap in r²SCAN+rVV10 is usually too narrow, so it needn't be nearer the real one than the gap without."], "structure": {"cell": {"a": 4.439, "b": 9.257, "c": 10.671}, "sites": [["Cs", "4d", 0, 0.2166, 0], ["Pt", "2b", 0.5, 0, 0.252], ["Cl", "2b", 0.5, 0, 0.4654], ["Cl", "4e", 0.5, 0.2497, 0.2478], ["F", "2b", 0.5, 0, 0.0621]], "relaxed_in": "r²SCAN+rVV10", "starting_structure": "a calculated one from the Open Quantum Materials Database"}, "values": {"r²SCAN_gap_without_the_coupling_eV": 2.44, "r²SCAN_gap_with_the_coupling_eV": 2.15, "valence_top_at": "near k = (0, 0.08, 1)", "conduction_bottom_at": "zone-boundary point k = (0, 0, 1)", "valence_spin_splitting_meV": 8, "valence_spin_splitting_coefficient_α_eV_Å": 0.07, "conduction_spin_splitting_meV": 0, "conduction_spin_splitting_coefficient_α_eV_Å": "under 0.05"}, "ground_state": {"method": "r²SCAN+rVV10", "program": "dft", "energy_above_hull_meV_per_atom": 54, "magnetic_order": "none"}, "notes_on_the_results": {"notes": ["Without the coupling, the valence edge at the zone-boundary point k = (0, 0, 1) has three levels within 71 meV. With it, the second pair of levels there lies 353 meV lower than the first, and the third 699 meV lower. The closest fit to one threefold level has a split-off energy of 524 meV, with the reverse of the coupling's sign in p orbitals. That doesn't count as a value, since the fit misses one of the levels by 153 meV.", "Without the coupling, the conduction edge isn't a threefold level that lies clear of the other bands, so it gets no split-off energy.", "Spins at the valence edge: the band's two branches lie 8.2 meV apart. The edge lies 0.057 Å⁻¹ from the zone-boundary point k = (0, 0, 1), where time reversal makes them meet, and 1.3 meV higher than the band there. Near that point they part by 2αk, with a linear coefficient α of 0.07 eV Å along [0 1 0] and next to nothing across it. The spins keep mostly to one axis, along [1 0 0]. Their component along it makes up 95% of their squared length, with each direction of k weighted by its splitting squared. Rashba's pattern makes up 73% of the spins' squared length, with the same weights.", "Spins at the conduction edge: the band's two branches lie within 1 meV of each other. Near the zone-boundary point k = (0, 0, 1) they have no splitting that is linear in k, or one with a coefficient under 0.05 eV Å. The fit gives about 0.034, which is too small to be resolved here."]}, "run_times": {"this_property": ["r²SCAN single point, 2 runs (7 atoms): 9 s (48 k-points) and 23 s (168 k-points) on 4 vCPUs (Intel Xeon).", "r²SCAN single point with band energies, 2 runs (7 atoms, 48 k-points): 13 s (bands at 4 k-points) and 28 s (bands at 68 k-points) on 4 vCPUs (Intel Xeon).", "r²SCAN+SOC single point with band energies (7 atoms, 48 k-points, with a search for the band edges over many further k-points): 19 s on 16 vCPUs (Intel Xeon).", "Together these used 9.9 vCPU-minutes."]}}